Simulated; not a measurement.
{"formula": "CrNiPd2", "space_group": "P4/mmm", "property": "magnetic moments under pressure", "method": {"name": "r²SCAN, from cells of slightly less and more volume with the shape and atoms relaxed, at 0 K", "program": "dft", "known_error": "In our tests of r²SCAN on three strongly magnetic metals, the net moment's fall with pressure was within 12% of the measured one in two of them, but three times too small in YFe₂, and in 29 crystals whose d ln m/d ln V was 1 or more, another meta-GGA found no magnetic order in half, and typically differed by a factor of two in the rest."}, "notes": ["The remaining notes are on the crystal's structure and ground state.", "r²SCAN puts the magnetic metals Cr, Fe and Co too low in energy beside many of their compounds, so one that has been made can seem unstable, most of all where that element is among its competing phases.", "r²SCAN can give a metal moments that are too large, or that the real one lacks, and can choose the wrong order."], "structure": {"cell": {"a": 3.866, "c": 3.66}, "sites": [["Cr", "1a", 0, 0, 0], ["Ni", "1c", 0.5, 0.5, 0], ["Pd", "2e", 0, 0.5, 0.5]], "relaxed_in": "r²SCAN", "starting_structure": "a calculated one from the Alexandria database"}, "values": {"log_moment_slope_with_log_volume": 1.03, "hydrostatic_bulk_modulus_GPa": 163}, "ground_state": {"method": "r²SCAN", "program": "dft", "energy_above_hull_meV_per_atom": 57, "magnetic_order": "ferrimagnetic"}, "notes_on_the_results": {"notes": ["With 2% less and more volume (steps of 0.02 in ln V), and the shape and atoms relaxed, in the same magnetic order, the pressure changes by +3.44 and −3.09 GPa, which is a bulk modulus of 163 GPa. Each 1% of volume changes a by 0.35% and c by 0.30%.", "The integral of the spin density's size, which is 1.14 μB per atom, changes by −2.09% when squeezed and by +2.01% when stretched, so d ln m/d ln V is 1.03. The net moment changes by −0.040 and +0.038 μB per formula unit."]}, "run_times": {"this_property": ["r²SCAN relaxation in a fixed cell, 5 runs (8 atoms, 10×10×10 k-mesh, spin-polarised, 1 step): 19 to 33 s each on 16 vCPUs, summing to 2.0 min."]}}